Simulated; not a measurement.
{"formula": "Ti6Ga3Al", "space_group": "P2_1/m", "property": "plasma frequency and Fermi velocity", "method": {"name": "r²SCAN", "program": "The DFT code and BoltzTraP2 26.3.1", "known_error": "In our tests on 28 metals, its plasma frequencies missed the measured ones by 13% in the median and were mostly too high, most of all in the magnets Fe and FeSn, at 1.7 and 2.6 times the measured."}, "notes": ["BoltzTraP2 interpolated the bands from 1310 irreducible k-points. The sums over the Fermi surface are at 300 K, without spin–orbit coupling. The plasma frequency is Drude's, unscreened. All electrons are taken to have one mean free path λ, which isn't calculated. Correlations that make electrons heavier are left out.", "These are the figures of the magnetic order that is given, and can change much with that order.", "The remaining notes are on the crystal's structure and ground state.", "r²SCAN can give a metal moments that are too large, or that the real one lacks, and can choose the wrong order."], "structure": {"cell": {"a": 7.746, "b": 4.527, "c": 9.606, "beta": 107.55}, "sites": [["Ti", "2e", 0.0396, 0.25, 0.4173], ["Ti", "2e", 0.2474, 0.25, 0.0059], ["Ti", "2e", 0.3536, 0.25, 0.2974], ["Ti", "2e", 0.417, 0.25, 0.6004], ["Ti", "2e", 0.6587, 0.25, 0.2108], ["Ti", "2e", 0.8565, 0.25, 0.8216], ["Ga", "2e", 0.1386, 0.25, 0.7116], ["Ga", "2e", 0.7262, 0.25, 0.5276], ["Ga", "2e", 0.962, 0.25, 0.1207], ["Al", "2e", 0.548, 0.25, 0.8933]], "relaxed_in": "r²SCAN", "starting_structure": "a calculated one from the Alexandria database"}, "values": {"plasma_frequency_eV": 1.39, "rms_fermi_velocity_1e5_m_per_s": 1.57, "resistivity_times_mean_free_path_1e-16_ohm_m2": 43.2, "lowest_plasma_frequency_eV": 1.28, "highest_plasma_frequency_eV": 1.47, "resistivity_times_mean_free_path_along_best_axis_1e-16_ohm_m2": 39.1, "resistivity_times_mean_free_path_along_worst_axis_1e-16_ohm_m2": 49.6, "spin_polarisation_of_current_percent": 18}, "ground_state": {"method": "r²SCAN", "program": "dft", "energy_above_hull_meV_per_atom": 85, "magnetic_order": "ferrimagnetic"}, "notes_on_the_results": {"notes": ["The plasma frequency is 1.47 eV along b, 1.40 along [10−1] and 1.28 at 12° from [101], with a root mean square of 1.39.", "The resistivity times λ is 39.1 × 10⁻¹⁶ Ω m² along b, 42.2 at 2° from [10−1] and 49.6 at 15° from [101], with a harmonic mean of 43.2.", "The mean plasma frequency is 1.06 eV for the majority spin and 0.89 eV for the minority spin, which add in squares. In these sums the two spins have 0.33 and 0.15 states per eV and atom, with root-mean-square velocities of 1.44 and 1.82 × 10⁵ m/s. With one relaxation time, the current's spin polarisation is 18%, in favour of the majority spin."]}, "run_times": {"this_property": ["r²SCAN single point with band energies, 9 runs (20 atoms, 280 k-points, spin-polarised): from 64 s (bands at 436 k-points) to 3.4 min (bands at 437 k-points) on 16 vCPUs, summing to 17 min.", "BoltzTraP2, band interpolation and Boltzmann transport, 4 runs (20 atoms): from 4 s (21 bands, 74 irreducible k-points) to 11 s (23 bands, 1,310 irreducible k-points) on 4 vCPUs, summing to 25 s.", "Together these used 4.6 vCPU-hours."]}}